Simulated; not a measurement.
{"property": "energy of a planar fault", "host": "SiC", "host_structure": "4H", "fault": "single Shockley stacking fault (1,3) on (0 0 0 1)", "series": ["The single Shockley stacking fault (1,3) on (0 0 0 1) in 4H crystals", "Planar faults in 4H-SiC"], "definition": "The energy is the excess over the perfect crystal, for each unit of the fault's area. The fault's numbers are Zhdanov's, counted towards the Si face.", "method": "r²SCAN, with plane waves and PAW, in a periodic cell of 40 atoms with no vacuum, and one fault in its 50 Å. The stacking defines the structure, so none was searched for. The atoms and the cell relaxed along the normal, keeping the threefold symmetry. The plane waves faded out smoothly about a cutoff of 390 eV, with Gaussian smearing of 0.01 eV, and energies are taken to zero width. It was relaxed on 9×9×1 k-points, and its energy is on 15×15×1. The DFT code's search for lower electronic states ran on each final structure, and included magnetic ones. HSE06, PBEsol and LDA repeated it as single points on r²SCAN's structures, at 390, 390 and 390 eV. The structures were scaled by 1.000 for PBEsol and 0.994 for LDA, which brings the pure host to that functional's own volume. HSE06 took the coarser mesh, and its energies add r²SCAN's change from that to the finer one. TASK gave band edges alone. There is no spin–orbit coupling, and no vibration or temperature. Neighbours are listed out to 2.30 Å, or to 1.22 times the nearest one's distance if that is more.", "known_errors": "Against measured intrinsic, I2 and single Shockley faults in 20 semiconductors, the median error was 10% (6 mJ/m²) in r²SCAN, 11% in HSE06, 18% in PBEsol and 29% in LDA. r²SCAN missed by a factor of 1.7 to 4.6 in ZnO, where it was low, and in GaN, InN, BeO, ZnS and ZnSe, where it was high. Other stackings' energies weren't checked. Cells half as long again moved 14 faults' energies by 1.2 mJ/m² (0.5%) on average, and at most by 9 (2.5%).", "fault_energy_mJ_per_m2": {"r2SCAN": 15.2, "HSE06": 14.8, "PBEsol": 17.7, "LDA": 18.1}, "agreement": "The methods agree on the sign. They span 3.3, or 20% of their mean size.", "band_edges": {"about": "These are one-electron levels of the repeated cell, with no exciton. Each shift is from the perfect crystal's edge, aligned by the atoms' potentials midway between faults, and a narrowing over the gap means that the bands overlap. r²SCAN looked for the edges at the crystal's valleys and along lines of the plane's zone, and the other functionals took its best k-points, which are in the cell's first two reciprocal vectors. A share is a level's within 8 Å of a fault's middle, where 30% of the atoms lie. A level that the fault binds weakly or repels depends on the faults' spacing, and on the field that their steps of potential leave between them. A shift away from the gap comes from the repetition, and a lone fault has none. Against 12 measured falls of an exciton's energy at stacking faults, HSE06's narrowing had a median error of 23% (0.03 eV). It was within 15% for six of seven faults in 4H-SiC and 78% too large for the (4,1) fault, and 31 to 52% too small in GaN, ZnO and GaAs. Other boundaries' levels weren't checked. Cells half as long again moved five narrowings by 0.02 eV (14%) on average, and more than doubled 3C-SiC's, which is polar.", "HSE06": {"perfect_gap_eV": 3.139, "narrowing_eV": 0.189, "last_filled_level": {"shift_eV": 0.014, "share_near_a_fault": 0.59, "k_in_the_plane": [0.0, 0.0]}, "first_empty_level": {"shift_eV": -0.175, "share_near_a_fault": 0.91, "k_in_the_plane": [0.5, 0.0]}}, "r2SCAN": {"perfect_gap_eV": 2.607, "narrowing_eV": 0.175, "last_filled_level": {"shift_eV": 0.014, "share_near_a_fault": 0.6, "k_in_the_plane": [0.0, 0.0]}, "first_empty_level": {"shift_eV": -0.161, "share_near_a_fault": 0.9, "k_in_the_plane": [0.5, 0.0]}}, "TASK": {"perfect_gap_eV": 2.961, "narrowing_eV": 0.186, "last_filled_level": {"shift_eV": 0.016, "share_near_a_fault": 0.62, "k_in_the_plane": [0.0, 0.0]}, "first_empty_level": {"shift_eV": -0.17, "share_near_a_fault": 0.9, "k_in_the_plane": [0.5, 0.0]}}, "agreement_on_the_narrowing": "The methods agree on the sign. They span 0.014, or 8% of their mean size."}, "rise_in_an_electron's_potential_energy_across_the_fault_towards_the_cation_face_eV": {"r2SCAN": -0.002, "HSE06": -0.002, "PBEsol": -0.001, "LDA": -0.001}, "at_the_fault_r2SCAN": {"energy_for_each_cell_of_the_plane_meV": 7.8, "area_of_that_cell_ang2": 8.2, "on_the_coarser_mesh_mJ_per_m2": 15.2, "expansion_along_the_normal_ang": 0.001, "layers_by_cubic_or_hexagonal_stacking": "hchchchchhcchchchchc", "nearest_inequivalent_atoms": [{"element": "C", "height_ang": -4.09, "stacking": "hexagonal", "neighbours_ang": "3 Si at 1.885, 1 Si at 1.894", "bader_charge_e": -2.89}, {"element": "Si", "height_ang": -3.46, "stacking": "hexagonal", "neighbours_ang": "3 C at 1.885, 1 C at 1.894", "bader_charge_e": 2.89}, {"element": "C", "height_ang": -1.57, "stacking": "hexagonal", "neighbours_ang": "3 Si at 1.884, 1 Si at 1.894", "bader_charge_e": -2.89}, {"element": "Si", "height_ang": -0.94, "stacking": "cubic", "neighbours_ang": "3 C at 1.884, 1 C at 1.889", "bader_charge_e": 2.9}, {"element": "C", "height_ang": 0.95, "stacking": "cubic", "neighbours_ang": "3 Si at 1.884, 1 Si at 1.889", "bader_charge_e": -2.89}, {"element": "Si", "height_ang": 1.57, "stacking": "cubic", "neighbours_ang": "3 C at 1.884, 1 C at 1.889", "bader_charge_e": 2.89}, {"element": "C", "height_ang": 3.46, "stacking": "cubic", "neighbours_ang": "4 Si at 1.886", "bader_charge_e": -2.89}, {"element": "Si", "height_ang": 4.09, "stacking": "hexagonal", "neighbours_ang": "3 C at 1.885, 1 C at 1.895", "bader_charge_e": 2.89}]}, "perfect_crystal_r2SCAN": {"space_group": "P6_3mc (186)", "unstrained_cell_to_which_the_indices_refer": {"a_ang": 3.078, "b_ang": 3.078, "c_ang": 10.076, "alpha": 90.0, "beta": 90.0, "gamma": 120.0}, "bulk_modulus_at_fixed_shape_and_sites_GPa": 227, "unstrained_gap_eV": 2.61, "atoms": [{"element": "C", "neighbours_ang": "3 Si at 1.883, 1 Si at 1.895", "bader_charge_e": -2.89}, {"element": "Si", "neighbours_ang": "3 C at 1.883, 1 C at 1.889", "bader_charge_e": 2.9}, {"element": "C", "neighbours_ang": "4 Si at 1.887", "bader_charge_e": -2.89}, {"element": "Si", "neighbours_ang": "3 C at 1.886, 1 C at 1.895", "bader_charge_e": 2.89}]}, "structure_r2SCAN": {"space_group": "R3m (160)", "cell_ang": [[3.078, 0.0, 0.0], [1.539, 2.665, 0.0], [-1.539, 0.888, 50.384]], "atoms_ang": ["Si 0.000 0.000 -0.001", "C 1.539 2.665 1.894", "Si 1.539 0.888 2.518", "C 1.539 0.888 4.407", "Si 3.078 1.777 5.038", "C 3.078 1.777 6.932", "Si 1.539 0.888 7.556", "C 1.539 0.888 9.445", "Si 1.539 2.665 10.076", "C 1.539 2.665 11.971", "Si 1.539 0.888 12.594", "C 1.539 0.888 14.483", "Si 3.078 1.777 15.114", "C 3.078 1.777 17.009", "Si 1.539 0.888 17.633", "C 1.539 0.888 19.521", "Si 1.539 2.665 20.152", "C 1.539 2.665 22.047", "Si 1.539 0.888 22.676", "C 1.539 0.888 24.571", "Si 1.539 2.665 25.195", "C 1.539 2.665 27.084", "Si 0.000 1.777 27.710", "C 0.000 1.777 29.599", "Si 1.539 0.888 30.230", "C 1.539 0.888 32.125", "Si 0.000 1.777 32.748", "C 0.000 1.777 34.637", "Si 1.539 2.665 35.268", "C 1.539 2.665 37.163", "Si 0.000 1.777 37.787", "C 0.000 1.777 39.675", "Si 1.539 0.888 40.306", "C 1.539 0.888 42.201", "Si 0.000 1.777 42.825", "C 0.000 1.777 44.714", "Si 1.539 2.665 45.345", "C 1.539 2.665 47.239", "Si 0.000 1.777 47.863", "C 0.000 1.777 49.752"]}, "run_times": ["r²SCAN relaxation of the perfect crystal, in the DFT code (8 atoms): 12 s on 8 vCPUs (AMD EPYC).", "r²SCAN relaxation of a fault, with single points of it and of the perfect crystal, in the DFT code (40 atoms): 84 s on 16 vCPUs (AMD EPYC).", "HSE06 single points on r²SCAN's structures, in the DFT code (40 atoms): 17 s on one H200.", "PBEsol search for the perfect crystal's volume, in the DFT code (8 atoms): 4 s on 8 vCPUs (AMD EPYC).", "PBEsol single points on r²SCAN's structures, in the DFT code (40 atoms): 38 s on 16 vCPUs (AMD EPYC).", "LDA search for the perfect crystal's volume, in the DFT code (8 atoms): 5 s on 8 vCPUs (AMD EPYC).", "LDA single points on r²SCAN's structures, in the DFT code (40 atoms): 35 s on 16 vCPUs (AMD EPYC).", "TASK single points on r²SCAN's structures, in the DFT code (40 atoms): 82 s on 16 vCPUs (AMD EPYC)."]}